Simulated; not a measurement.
{"formula": "La6Ru2Ag", "space_group": "C2/m", "property": "optical response and colour of a metal", "method": {"name": "r²SCAN", "program": "dft", "known_error": "In our tests on 21 metals, its reflectance near 633 nm missed the measured one by 4 percentage points in the median, but by 19 to 28 in copper, TiN and AuAl₂, and in an earlier test by 38 in VN."}, "notes": ["The spectrum is that of independent particles, without local fields or spin–orbit coupling. The free electrons' damping isn't calculated, but taken as 0.1 eV. The transitions between bands are smeared by 0.1 eV, and their lifetimes, which would smooth peaks and dips, are left out.", "A reflectance is a flat surface's at normal incidence, and the colour is that of its mirror reflection in daylight. They and ε are means over polarisations. The film is free-standing and has that mean ε, and the sunlight is AM1.5G. The sphere is far smaller than the wavelength, and a value for a range is a mean over photon energy.", "r²SCAN misplaces the f levels of La, so the transitions from or to them are unreliable.", "The lowest plasmon is taken as the first energy at which ε₁ rises through zero with an ε₂ under 2, or under 5 if that zero is sharp. The strongest peak of energy loss can lie far higher. Over 8 eV ε₁ often grazes zero, so the plasmon can be many eV wide, and another zero could have counted. Its energy hasn't been tested against measurement."], "values": {"unscreened_plasma_energy_of_free_electrons_eV": 2.41, "least_unscreened_plasma_energy_over_polarisations_eV": 2.16, "polarisation_of_plasmon_and_onset": "in the direction in which the crystal conducts best", "lowest_plasmon_eV": 12.21, "interband_onset_eV": null, "reflectance_percent": {"450 nm": 55, "550 nm": 56, "633 nm": 55, "650 nm": 55}, "permittivity_at_633_nm": {"ε1": 0.32, "ε2": 22}, "interband_ε2": {"0.5 eV": 84, "0.75 eV": 62, "1 eV": 39, "1.25 eV": 33, "1.5 eV": 24, "2 eV": 22, "3 eV": 14, "5 eV": 6.5}, "colour_CIELAB": {"L*": 79, "a*": -1, "b*": 0, "C*": 1}, "sunlight_absorbed_by_an_opaque_piece_percent": 41, "daylight_through_a_10_nm_film_percent": 20, "width_of_hyperbolic_range_eV": 0.0, "absorption_of_a_small_sphere_in_water_um2_per_um3": {"400 to 700 nm": 14, "700 to 1350 nm": 5.0}, "mean_interband_ε2_from_800_to_2500_nm": 46}, "structure": {"cell": {"a": 10.349, "b": 5.486, "c": 9.046, "beta": 99.05}, "sites": [["La", "4i", 0.0449, 0, 0.3451], ["La", "4i", 0.2918, 0, 0.661], ["La", "4i", 0.3498, 0, 0.1201], ["Ru", "4i", 0.3857, 0, 0.3911], ["Ag", "2a", 0, 0, 0]], "relaxed_in": "r²SCAN", "starting_structure": "a calculated one from the Alexandria database"}, "ground_state": {"method": "r²SCAN", "program": "dft", "energy_above_hull_meV_per_atom": 13, "magnetic_order": "none"}, "notes_on_the_results": {"notes": ["The free electrons' plasma energy is 2.41 eV (2.7 along c, 2.3 perpendicular to the bc plane and 2.2 along b). The plasmon is given for light polarised in the direction in which the crystal conducts best. That polarisation's ε₁ first rises through zero at 0.21 eV, but with an ε₂ of 220 that is too damped to count as a plasmon. The lowest zero that is sharp, or has little loss, is the plasmon at 12.21 eV.", "For light polarised in the direction in which the crystal conducts best, the ε₂ of the transitions between bands is already over 1 at 0.3 eV, the lowest energy that is looked at, so no onset is given. A clear window, in which it stays under 1 just above the plasmon, is looked for only where the plasmon lies under 5 eV.", "At 633 nm, by axis, ε is −4.1 + 25i nearly perpendicular to the ab plane, 1.8 + 22i at 3° from a and 3.3 + 20i along b. Depending on the polarisation, the reflectance runs from 51 to 60%, a contrast of 10 points by the unrounded values.", "The absorption of a small sphere of it in water has no strong, clear peak between 0.5 and 5 eV, but rises to 83 μm² per μm³ by 5 eV. The sphere's plasmon needs ε₁ near −3.5 and a small ε₂.", "From 0.89 eV to 2.41 eV, ε₁ is negative for one polarisation and positive for another, and that is the widest of several such stretches. But to count as hyperbolic it has to be larger in size than ε₂ in both, and no such range is 0.05 eV wide. Within that stretch it comes nearest at 1.57 eV, where ε is −6.2 + 29i along c and 4.8 + 22i perpendicular to the bc plane."]}, "run_times": {"this_property": ["r²SCAN single point with independent-particle optics (9 atoms, 256 k-points, 212 bands, k·p interpolation between the k-points): 4.3 min on 4 vCPUs (AMD EPYC)."]}}